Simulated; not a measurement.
{"formula": "Mg2TeO5", "space_group": "C2/c", "property": "lattice thermal conductivity", "of": {"temperature_K": 300}, "method": {"name": "the phonons' Boltzmann equation with three-phonon, four-phonon and isotope scattering, and wave-like tunnelling between branches, on forces from r²SCAN", "program": "The DFT code, phono3py 4.13 and FourPhonon 1.3, with our own scripts for the force constants", "known_error": "In our test of r²SCAN near 300 K on 44 crystals that are bonded in three dimensions, it lay typically 13% above single crystals' measured values and 50% above polycrystals', and one in ten was off by a factor of 2."}, "notes": ["The conductivity is a mean over directions, for the perfect lattice as it is at 0 K, whether or not that survives to this temperature.", "The force constants were fitted to the forces in 86 randomly displaced supercells, with Born charges found by perturbation theory with r²SCAN.", "The strongest bonds set the cubic forces' share, which says little of a loosely held atom.", "The carriers' medians are weighted by the heat that each mode carries, and that of the free path needn't be the product of the other two. These medians follow whichever modes still carry the heat, so more scattering can raise them.", "Branches are counted from the lowest at each wavevector.", "The phonons' mesh has 450 wavevectors, and a listed mode's share of the heat is that of all its equivalent wavevectors together. The modes nearest Γ also stand for the longer waves that the mesh misses, so their shares, and those of the lowest frequencies, depend on the mesh.", "Tunnelling between branches is in the conductivity, and is left out of the shares of the heat and of the medians.", "The crystal is taken as perfectly ordered, and any mixing of its elements on one kind of site, as in a solid solution, would usually lower the conductivity, and greatly if their masses differ widely.", "An element's sites are numbered in the order in which the structure lists them.", "Wavevectors q are in the reciprocal axes of the conventional cell.", "The values leave out spin–orbit coupling.", "The remaining notes are on the crystal's structure and ground state.", "The gap in r²SCAN is typically 20 to 30% too narrow, by our tests."], "values": {"conductivity_W_per_m_K": 10, "conductivity_by_axis_W_per_m_K": {"a": 9.2, "b": 8.7, "c": 14}, "isotopically_pure_conductivity_W_per_m_K": 11, "conductivity_in_100_nm_grains_W_per_m_K": 6.7, "conductivity_by_axis_within_one_100_nm_grain_W_per_m_K": {"a": 5.0, "b": 5.8, "c": 9.4}, "frequency_below_which_heat_is_carried_in_100_nm_grains_cm-1": {"50%": 102, "90%": 296}, "percent_of_heat_by_the_lowest_three_branches_in_100_nm_grains": 66, "lattice_thermal_diffusivity_mm2_per_s": 3.9, "isochoric_heat_capacity_MJ_per_m3_K": 2.69, "heat_carriers": {"median_free_path_nm": 46, "median_speed_km_per_s": 3.7, "median_lifetime_ps": 9.9, "percent_of_heat_capacity_that_carries_half_the_heat": 0.92}, "frequency_below_which_heat_is_carried_cm-1": {"50%": 82, "90%": 219}, "percent_of_heat_by_frequency_cm-1": {"0 to 50": 24, "50 to 100": 40, "100 to 150": 19, "150 to 200": 6, "200 to 250": 3, "250 to 300": 2, "300 to 350": 2, "over 350": 4}, "percent_of_heat_by_branch": {"1": 29, "2": 26, "3": 22, "4": 3, "5": 7, "6": 1, "7 to 48": 12}, "modes_that_carry_the_most_heat": [{"branch": 1, "at": "q = (1/5, 0, 0)", "equivalent_wavevectors": 2, "frequency_cm-1": 22, "speed_km_per_s": 3.0, "lifetime_ps": 300, "percent_of_heat": 4.3}, {"branch": 1, "at": "q = (1/5, 0, −1/5)", "equivalent_wavevectors": 2, "frequency_cm-1": 32, "speed_km_per_s": 3.7, "lifetime_ps": 79, "percent_of_heat": 2.4}, {"branch": 3, "at": "q = (1/5, 1/9, 0)", "equivalent_wavevectors": 4, "frequency_cm-1": 71, "speed_km_per_s": 6.6, "lifetime_ps": 18, "percent_of_heat": 2.3}, {"branch": 3, "at": "q = (1/5, 0, 0)", "equivalent_wavevectors": 2, "frequency_cm-1": 50, "speed_km_per_s": 7.0, "lifetime_ps": 30, "percent_of_heat": 2.3}, {"branch": 2, "at": "q = (1/5, 0, 0)", "equivalent_wavevectors": 2, "frequency_cm-1": 27, "speed_km_per_s": 3.9, "lifetime_ps": 92, "percent_of_heat": 2.2}, {"branch": 3, "at": "q = (0, 0, 1/5)", "equivalent_wavevectors": 2, "frequency_cm-1": 75, "speed_km_per_s": 7.4, "lifetime_ps": 18, "percent_of_heat": 2.1}, {"branch": 2, "at": "q = (0, 0, 1/5)", "equivalent_wavevectors": 2, "frequency_cm-1": 42, "speed_km_per_s": 4.9, "lifetime_ps": 37, "percent_of_heat": 1.9}, {"branch": 3, "at": "q = (1/5, 0, −1/5)", "equivalent_wavevectors": 2, "frequency_cm-1": 72, "speed_km_per_s": 7.4, "lifetime_ps": 16, "percent_of_heat": 1.9}], "heat_capacity_weighted_anharmonic_linewidth_percent_of_frequency": 1.5, "cubic_forces_at_classical_thermal_displacements_percent_of_harmonic": 13, "four_phonon_percent_of_heat_carrying_phonons_scattering": 5, "tunnelling_percent_of_conductivity": 5}, "structure": {"cell": {"a": 10.36, "b": 5.153, "c": 7.182, "beta": 112.34}, "sites": [["Mg", "8f", 0.1356, 0.4837, 0.2354], ["Te", "4a", 0, 0, 0], ["O", "4e", 0, 0.8192, 0.25], ["O", "8f", 0.0775, 0.3189, 0.4562], ["O", "8f", 0.1778, 0.1403, 0.1425]], "relaxed_in": "r²SCAN", "starting_structure": "a calculated one from the Alexandria database"}, "ground_state": {"method": "r²SCAN", "program": "dft", "energy_above_hull_meV_per_atom": 10, "magnetic_order": "none"}, "notes_on_the_results": {"notes": ["The conductivity would be 5% higher without four-phonon scattering, and unchanged in the relaxation-time approximation.", "Our own correction for the longest sound waves, which phono3py's mesh samples poorly, gives 15% of the conductivity.", "The grains' walls are taken to scatter every phonon. The conductivity in grains includes 0.49 W/(m K) of tunnelling, which was calculated again with the walls' scattering added to the modes' widths. The values by axis within one grain include tunnelling.", "Tunnelling isn't calculated again for the mean values without four-phonon scattering and with one isotope of each element, but is held at 0.48 W/(m K).", "By the fitted force constants, the lowest optical mode at Γ is 153 cm⁻¹, with 58% of its kinetic energy on Te, 24% on Mg and 18% on O; and the lowest mode of the waves that double the cell, at the zone-boundary point q = (1, 0, 0), is 68 cm⁻¹, moving the atoms mostly along c, with 61% of its kinetic energy on Te, 23% on O (11% on O2) and 16% on Mg. A mode can be low because its atoms are heavy, so these shares needn't show which atom is held most loosely.", "A separate calculation of its harmonic spectrum, by frozen waves, found no imaginary mode at its own wavevectors."]}, "run_times": {"this_property": ["Drawing of randomly displaced supercells: 3 s on 4 vCPUs (AMD EPYC).", "r²SCAN single point, 18 runs: from 15 s (48 atoms, 2×2×2 k-mesh) to 22 s (80 atoms, 3 k-points) on 4 vCPUs (AMD EPYC), summing to 5.7 min.", "r²SCAN single point, 72 runs: from 6 s (64 atoms, 6 k-points) to 22 s (80 atoms, 12 k-points) on 16 vCPUs, summing to 14 min.", "r²SCAN DFPT permittivity and Born charges with their ground state (16 atoms, 60 k-points, further k-points of its own for the field's response): 15 s on 16 vCPUs (AMD EPYC).", "phono3py and FourPhonon, phonon Boltzmann transport with three-phonon scattering and randomly sampled four-phonon processes, after a fit of force constants to given forces (16 atoms, 450 three-phonon q-points): 5.9 min on 16 vCPUs (AMD EPYC).", "Together these used 5.6 vCPU-hours."]}}